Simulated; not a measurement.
{"what": "the F 1s, Al 2p, Ga 2p and O 1s XPS lines at a defect", "defect": "a vacancy of O", "passivant": "F", "place": "1.2 Å into the amorphous Al₂O₃ from interface 1, amorphous InGaZnO₄ under amorphous Al₂O₃", "stack": "amorphous Al₂O₃ on amorphous InGaZnO₄", "series": ["XPS lines: F at the O vacancy of amorphous Al₂O₃ in a stack of amorphous Al₂O₃ on amorphous InGaZnO₄, by its depth at interface 1, amorphous InGaZnO₄ under amorphous Al₂O₃", "XPS lines: F, at the vacancy that O101 leaves in a stack of amorphous Al₂O₃ on amorphous InGa₃Zn₂O₈, and in stacks made from the same glass, by the channel's share of In among In and Ga"], "model": "The clean cell has 270 atoms and is 11.0 × 11.0 Å in the plane. It repeats 14 Å of amorphous InGaZnO₄ and 11 Å of amorphous Al₂O₃, with no vacuum. The periodic stack has 14 Å of amorphous InGaZnO₄ and 11 Å of amorphous Al₂O₃, with two abrupt interfaces and no hydrogen. Both glasses were melted and quenched together, with walls to keep their cations from mixing, on the learned potential NEP89, and then annealed on the learned potential PET-MAD, while a restraint kept the layers from polarising along the normal. This one was chosen from 8 that r²SCAN relaxed, by their energies, gaps, built-in fields and odd coordinations. r²SCAN aged it by keeping whichever of 630 local disturbances lowered it, and relaxed its atoms and its period at a fixed area. The disorder of so small a cell leaves a built-in field of about 0.4 V/nm in the amorphous InGaZnO₄, in r²SCAN. It is one model of many possible local structures.", "method": "XPS binding energies by ΔSCF in VASP 6.6.1, with plane waves to 420 eV and PAW potentials, in the screened hybrid HSE06, the meta-GGA r²SCAN and the GGA PBEsol, each self-consistent. A binding energy is the total energy with one core electron taken from one atom, less the ground state's, with the atoms held. The valence electrons relax about the hole. The hole is spherical and has no spin, and the other core electrons are frozen, so there are no multiplets, spin–orbit splittings, satellites or widths. The structures were relaxed beforehand in our DFT code's HSE06. The runs have the one k-point (¼, ¼, ¼). The electron leaves the cell, and the hole's periodic images are removed by this study's own solution of Komsa and Pasquarello's model, with the layers' calculated optical permittivities. That leaves a lone hole at its nearest interface, with the thick layer on each side going on for ever, and with any layer of under 8.5 Å between them as it is. No layer has free carriers. The defect has the lowest form that a search found near its site, from starts that were built by rule or proposed by learned potentials. It's named as it was built, and its bonds show what it became. Only a few of the added and near atoms have a hole. Most near ones were picked for a bond to an added atom or for the largest change of their potential in our DFT code, so they aren't typical. Each charge has the spin that a search for lower electronic states found in our DFT code, and keeps it with the hole. Of the charges that stayed at the defect, those given are up to three that HSE06 has lowest as the Fermi level crosses the upper half of the gap of amorphous InGaZnO₄, with the one at its top, and the neutral one of a bare O vacancy. None under −4 was tried, and those over +4 only for some impurities and added protons. The defect's own images are removed by that model too, with static permittivities, and its cell is lined up with the clean stack at the far atoms. The PAW files are Al_GW, F, Ga_d, In_d, O and Zn. VASP's warning from BRMIX comes once, as a charged cell's run starts from neutral atoms' densities, and is harmless there. Where mixing didn't settle, a run went on by direct minimisation, and any error from FEXCP is that first try's.", "known_errors": "Against measurements, this study's HSE06 values (r²SCAN's at metals) were off on average by 0.32 eV (28.4%) in 55 shifts of atoms at interfaces or defects (with the right sign in 50 of the 51 of 0.3 eV or more), 0.33 eV (12.1%) in 16 shifts between layers (with the right sign in 16 of the 16 of 0.3 eV or more) and 0.42 eV (42% of a typical shift of 1 eV) in 38 lines counted from another element's or from a metal's Fermi level. Our marks are 25% with nine right signs in ten for each of the first two groups, and 0.5 eV for the third. By those, the first misses. Without GeO₂'s values, whose miss led us to change Ge's PAW file, the first group was 0.29 eV (26.6%) off, and the first misses. 49 more measured values have no calculated one. A measured peak's assignment to a bonding is itself often inferred, and some were measured on another shell, as Ga's and Ge's 3d. Of the shifts in the first two groups, Ga's 6 were 0.39 eV (55%) off, too small; O's 12 were 0.50 eV (32.1%) off. As a test of the frozen core, HSE06's shifts between gas molecules were set against all-electron ΔSCF in PySCF: F 1s was, on average over 9 shifts, 0.05 eV (3%) off, mostly too large; Al 2p was, on average over 2 shifts, 0.15 eV (12%) off; Ga 2p was, on average over 2 shifts, 0.08 eV (5%) too large; O 1s was, on average over 15 shifts, 0.02 eV (1%) off. In r²SCAN, a cell of twice the area moved six shifts in three clean stacks by up to 0.04 eV (4% of a shift of 1 eV), and a 4 × 4 mesh of k-points by up to 0.01. A shift between two layers includes this model's interface dipole. Its error can only be judged from the band offsets, which have the functional's own error too. In our DFT code's HSE06 its barrier for holes from amorphous InGaZnO₄ into amorphous Al₂O₃, as a mean over its interfaces, is 1.21 eV (127%) under one laboratory's measurement, and has the opposite sign, so which side's band edge is the higher is probably wrong here. Over this study's defects the size checks average 0.02, 0.03 and 0.07 eV at charges 0, ±1 and ±2 (about 9, 3 and 6% of the initial-state changes), though far-reaching forms have none. At ±3 and ±4, where few have one, the correction for the defect's images averages 0.4 eV (25%). No higher charge has one, so those are the least sure. ", "notes": ["With the defect in charge +1, Al164 lies 1.4 Å from its own site in the clean stack; 25 bonds beyond the defect's own atoms have formed or broken, so the changes include a rearrangement of the stack."], "conventions": "A shift is positive where the binding energy is higher, and counts from a layer's mean line in the clean stack: Al 2p and O 1s from that of the amorphous Al₂O₃ and Ga 2p and O 1s from that of the amorphous InGaZnO₄. A mean line is that of the layer's regular inner atoms, with their mean initial state and the mean screening of up to three of them. A shift's initial-state part is that of the core's Kohn–Sham level in the ground state, and its final-state part is the rest, which comes from how the hole is screened. Where both layers have an element, each atom's shift counts from the layer in which it lies. No shift between the two layers is given, since this model's interface dipole is probably far from a real stack's. Each binding energy is calculated as a difference from the same line in a gas, and put on an absolute scale by the measured F 1s at 694.23 eV in HF (as given in Huang, J. Chem. Theory Comput., 20, 7990, 2024), Al 2p at 79.33 eV in Al(C₅H₇O₂)₃ (as given in Schaaf, Lawrence Berkeley Laboratory preprint LBL-4176, 1975, on an old scale that is probably about 0.2 eV low) and O 1s at 539.9 eV in H₂O (as given in Huang, J. Chem. Theory Comput., 20, 7990, 2024). A shift uses no measured value. The valence edge of amorphous InGaZnO₄ is its bulk's, at the layer's middle in the clean stack, in each functional's own bands, and a crystal's includes spin–orbit coupling. Its distance from this cell's last filled level is our DFT code's, with r²SCAN's for PBEsol. A measurement from the Fermi level is higher by that level's height over the edge. An IAO charge is an atom's charge in our DFT code's intrinsic atomic orbitals, in HSE06, without the hole. Atoms keep their numbers in the clean stack. A depth counts from the plane that divides two layers, which an interface's own atoms can lie on either side of. Interface 1 is amorphous InGaZnO₄ under amorphous Al₂O₃. Interface 2 is amorphous InGaZnO₄ over amorphous Al₂O₃. Added atoms follow the last. A change is an atom's binding energy with the defect, less its own in the clean stack. Places in Å count from the defect's centre, with z across the layers.", "mean_lines_of_the_clean_stack": [{"line": "Ga 2p", "layer": "amorphous InGaZnO₄", "inner_atoms": 11, "of_which_a_hole_counts_in_the_mean": 3, "shift_eV": "the zero", "Ga 2p binding energy from the valence edge of amorphous InGaZnO₄, less that of gaseous GaCl₃ from the vacuum, eV": {"HSE06": -11.14, "r²SCAN": -10.37, "PBEsol": -10.1}, "standard_deviation_of_their_initial_state_shifts_in_PBEsol_eV": 0.19, "slope_of_the_layer's_initial_state_shifts_along_z_in_PBEsol_eV_per_nm": -0.08, "part of the line that is screening by the other layers, in the continuum model, eV": 0.04}, {"line": "O 1s", "layer": "amorphous InGaZnO₄", "inner_atoms": 45, "of_which_a_hole_counts_in_the_mean": 3, "shift_eV": "the zero", "O 1s binding energy from the valence edge of amorphous InGaZnO₄, eV": {"HSE06": 527.74, "r²SCAN": 528.57, "PBEsol": 528.93}, "standard_deviation_of_their_initial_state_shifts_in_PBEsol_eV": 0.34, "slope_of_the_layer's_initial_state_shifts_along_z_in_PBEsol_eV_per_nm": -0.08, "part of the line that is screening by the other layers, in the continuum model, eV": 0.02}, {"line": "Al 2p", "layer": "amorphous Al₂O₃", "inner_atoms": 25, "of_which_a_hole_counts_in_the_mean": 3, "shift_eV": "the zero", "Al 2p binding energy on a scale that puts the mean O 1s line of the amorphous Al₂O₃ at 531 eV, eV": {"HSE06": 74.56, "r²SCAN": 74.51, "PBEsol": 74.42}, "slope_of_the_layer's_initial_state_shifts_along_z_in_PBEsol_eV_per_nm": 0.22, "part of the line that is screening by the other layers, in the continuum model, eV": -0.04}, {"line": "O 1s", "layer": "amorphous Al₂O₃", "inner_atoms": 40, "of_which_a_hole_counts_in_the_mean": 3, "shift_eV": "the zero", "standard_deviation_of_their_initial_state_shifts_in_PBEsol_eV": 0.42, "slope_of_the_layer's_initial_state_shifts_along_z_in_PBEsol_eV_per_nm": 0.22, "part of the line that is screening by the other layers, in the continuum model, eV": -0.05}], "the_same_atoms_in_the_clean_stack": [{"atom": "Al164", "place": "2.2 Å into the amorphous Al₂O₃ from interface 1", "bonds_angstrom": {"O240": 1.749, "O137": 1.751, "O215": 1.802, "O101": 1.821}, "iao_charge": 1.37, "Al 2p shift, eV": {"HSE06": -0.14, "r²SCAN": -0.18, "PBEsol": -0.12}, "parts_of_PBEsol's_shift_eV": {"initial_state": -0.21, "final_state": 0.09}}, {"atom": "Ga11", "place": "0.5 Å into the amorphous InGaZnO₄ from interface 1", "bonds_angstrom": {"O193": 1.806, "O216": 1.833, "O106": 1.858, "O101": 1.887}, "iao_charge": 1.11, "Ga 2p shift, eV": {"HSE06": -0.2, "r²SCAN": -0.16, "PBEsol": -0.1}, "parts_of_PBEsol's_shift_eV": {"initial_state": -0.24, "final_state": 0.14}}, {"atom": "O259", "place": "0.9 Å into the amorphous Al₂O₃ from interface 1", "bonds_angstrom": {"Al168": 1.764, "Al180": 1.818, "Ga12": 1.961}, "bond_angles_degrees": [93, 100, 144], "O 1s shift, eV": {"HSE06": -0.55}, "parts_of_PBEsol's_shift_eV": {"initial_state": -0.24, "final_state": -0.33}}], "with_the_defect": [{"charge": "+1", "net_spin_moment_mu_B": 0, "Fermi levels at which our DFT code's HSE06 has it lowest of the charges that stayed at the defect, in eV over the valence edge of amorphous InGaZnO₄ where that layer comes nearest, in a gap of 2.62 eV": [0.0, 2.62], "place": "0.9 Å into the amorphous Al₂O₃ from interface 1", "new_bonds_angstrom": {"Ga11–F271": 1.91, "In21–O72": 2.37, "In25–O134": 2.28, "In25–O204": 2.34, "In37–O218": 2.45, "In39–O117": 2.34, "Zn44–O104": 2.07, "Zn59–O130": 2.26, "O105–Al153": 1.9, "O113–Al149": 1.95, "O122–Al146": 1.8, "O122–Al157": 1.91, "Al164–O202": 1.99, "Al178–O259": 1.8, "Al178–O260": 2.13, "Al178–F271": 1.81}, "broken_bonds_angstrom": {"Ga12–O259": 2.45, "In22–O65": 3.08, "In25–O122": 3.28, "In37–O100": 2.76, "In38–O104": 2.66, "In39–O72": 3.23, "Zn59–O266": 3.63, "O98–Al154": 2.82, "O113–Al146": 3.73, "O122–Al178": 3.64, "Al157–O260": 3.1}, "atoms_with_a_hole": [{"atom": "F271", "which": "added", "place": "0.9 Å into the amorphous Al₂O₃ from interface 1", "bonds_angstrom": {"Al178": 1.812, "Ga11": 1.907}, "bond_angles_degrees": [120], "iao_charge": -0.48}, {"atom": "Al164", "which": "3.8 Å from the defect's centre", "place": "2.9 Å into the amorphous Al₂O₃ from interface 1", "bonds_angstrom": {"O137": 1.746, "O240": 1.776, "O215": 1.792, "O202": 1.986}, "iao_charge": 1.38, "Al 2p shift, eV": {"r²SCAN": 0.9}, "parts_of_PBEsol's_shift_eV": {"initial_state": 0.83, "final_state": 0.05}, "change_eV": {"PBEsol": 1.0}, "parts_of_PBEsol's_change_eV": {"initial_state": 1.03, "final_state": -0.03}}, {"atom": "Ga11", "which": "bonded to the added F", "place": "0.4 Å into the amorphous InGaZnO₄ from interface 1", "bonds_angstrom": {"O193": 1.791, "O106": 1.829, "O216": 1.832, "F271": 1.907}, "iao_charge": 1.17, "parts_of_PBEsol's_shift_eV": {"initial_state": 0.11, "final_state": 0.26}, "parts_of_PBEsol's_change_eV": {"initial_state": 0.35, "final_state": 0.12}}, {"atom": "O259", "which": "2.8 Å from the defect's centre", "place": "1.0 Å into the amorphous Al₂O₃ from interface 1", "bonds_angstrom": {"Al178": 1.798, "Al168": 1.821, "Al180": 1.9}, "bond_angles_degrees": [101, 126, 128], "parts_of_PBEsol's_shift_eV": {"initial_state": 1.17, "final_state": -0.18}, "parts_of_PBEsol's_change_eV": {"initial_state": 1.41, "final_state": 0.16}}], "near_atoms_angstrom": {"F271": [0.0, 0.0, 0.0], "Al178": [0.12, -1.81, -0.02], "Ga11": [0.83, 1.03, -1.37], "O264": [1.11, -1.73, -1.46], "O262": [0.64, -2.03, 1.63], "O259": [-1.63, -2.22, 0.01], "O193": [0.05, 0.49, -2.89], "O216": [0.64, 2.77, -0.82], "O61": [-2.85, 0.43, 1.14], "O106": [2.63, 1.34, -1.27], "Al168": [-3.01, -1.17, 0.56], "O137": [-0.84, 1.67, 2.88], "Zn44": [-0.01, -1.45, -3.18], "O250": [-2.21, -1.47, 2.47], "O240": [-2.19, 2.87], "Al147": [-0.74, -2.4, 2.69], "O199": [1.36, -0.09, 3.51], "Al164": [-1.06, 3.13, 1.96]}, "PBEsol's initial-state changes of the near atoms' lines, with no hole, eV": {"Al178 2p": 0.77, "Ga11 2p": 0.35, "O264 1s": 0.2, "O259 1s": 1.41, "O193 1s": 0.0, "O216 1s": 0.3, "O61 1s": 0.63, "O106 1s": 0.31, "Al168 2p": 1.05, "Zn44 2p": -0.06, "O250 1s": 0.61, "O240 1s": 0.63, "Al147 2p": 0.62, "O199 1s": 0.32}}], "agreement_of_the_functionals_on_the_changes": {"margin": 0.1, "all methods": {"on_each_atom's_sign": {"agree": 3, "disagree": 0}, "on_each_pair's_order": {"agree": 3, "disagree": 0}}, "r²SCAN against HSE06": {"on_each_atom's_sign": {"agree": 3, "disagree": 0}, "on_each_pair's_order": {"agree": 3, "disagree": 0}, "mean_difference": -0.03, "mean_absolute_difference_as_percent_of_the_mean_size": 2.7, "mean_absolute_difference_in_changes_between_atoms_as_percent_of_their_mean_size": 1.8}, "PBEsol against HSE06": {"on_each_atom's_sign": {"agree": 3, "disagree": 0}, "on_each_pair's_order": {"agree": 3, "disagree": 0}, "mean_difference": -0.103, "mean_absolute_difference_as_percent_of_the_mean_size": 9.3, "mean_absolute_difference_in_changes_between_atoms_as_percent_of_their_mean_size": 0.9}}, "median minutes for one hole on 32 CPUs, with each functional starting from the last one's orbitals": {"PBEsol": 7.3, "r²SCAN": 5.5, "HSE06": 56.8}, "run_times": ["single points of the ground state in VASP, in PBEsol, then r²SCAN, then HSE06, 2 runs (270 atoms): 5,803 to 6,063 s each on 32 vCPUs (AMD EPYC).", "single points with a core hole in VASP, in PBEsol, then r²SCAN, then HSE06, 19 runs (270 atoms): 3,153 to 8,145 s each on 32 vCPUs (AMD EPYC, Intel Xeon)."]}